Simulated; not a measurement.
{"formula": "KPtAgH6", "space_group": "P312", "property": "effective masses", "method": {"name": "r²SCAN without spin–orbit coupling or phonons, as the bare bands' conductivity masses, averaged over each edge's carriers at 300 K", "program": "The DFT code and BoltzTraP2 26.3.1", "known_error": "In our tests against HSE06 with spin–orbit coupling, r²SCAN's mean masses were 8% off for the electrons of 12 semiconductors and 13% off for the holes of nine, which were mostly too light."}, "notes": ["A carrier's mass is the harmonic mean over directions.", "The distance to the next band is the least at one k-point, among the states within 0.1 eV of the edge.", "Spin–orbit coupling on its heavy atoms can change the masses markedly.", "Coordinates of k are in the reciprocal axes of the conventional cell.", "The remaining notes are on the crystal's structure and ground state.", "The gap in r²SCAN is typically 20 to 30% too narrow, by our tests."], "values": {"electron_mass_mₑ": 0.81, "electron_masses_by_direction_mₑ": {"in the ab plane": 0.86, "along c": 0.72}, "electron_density_of_states_mass_mₑ": 1.3, "effective_density_of_conduction_states_at_300_K_per_cm3": 3.7e+19, "conduction_bottom_at": "near k = (0.33, 0.33, 0.42)", "distance_to_the_next_conduction_band_eV": 1.88, "hole_mass_mₑ": 0.71, "hole_masses_by_direction_mₑ": {"in the ab plane": 0.5, "along c": 3.8}, "hole_density_of_states_mass_mₑ": 1.4, "effective_density_of_valence_states_at_300_K_per_cm3": 4e+19, "valence_top_at": "near k = (0, 0, 0.42)", "distance_to_the_next_valence_band_eV": 0.0}, "structure": {"cell": {"a": 5.047, "c": 5.409}, "sites": [["K", "1a", 0, 0, 0], ["Pt", "1d", "1/3", "2/3", 0.5], ["Ag", "1f", "2/3", "1/3", 0.5], ["H", "6l", 0.0627, 0.4072, 0.3221]], "relaxed_in": "r²SCAN", "starting_structure": "a calculated one from the Alexandria database"}, "ground_state": {"method": "r²SCAN", "program": "dft", "energy_above_hull_meV_per_atom": 49, "magnetic_order": "none"}, "run_times": {"this_property": ["r²SCAN single point with band energies, 3 runs (9 atoms, 81 k-points): from 4 s (bands at 2 k-points) to 14 s (bands at 194 k-points) on 4 vCPUs (Intel Xeon), summing to 25 s.", "r²SCAN single point with band energies, 3 runs (9 atoms, 81 k-points): from 5 s to 6 s (both of those: bands at 320 k-points) on 16 vCPUs, summing to 17 s.", "BoltzTraP2, band interpolation and Boltzmann transport (9 atoms, 3 bands, 462 irreducible k-points): 7 s on 4 vCPUs (Intel Xeon).", "Together these used 6.7 vCPU-minutes."]}}